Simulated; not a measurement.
{"formula": "CeMn2GaO6", "space_group": "R3", "property": "magnetic ground state among collinear orders", "method": {"name": "r²SCAN+U (U = 1 eV on Ce and 1.7 eV on Mn)", "program": "dft", "known_error": "On oxides and halides with a U in our tests, it told rightly whether a magnet has a net moment or is an antiferromagnet in 158 of 184, missed measured ordered moments by 0.3 μB on average, and gave an order to 10 of 11 that really have none."}, "notes": ["The moments are spins alone, and a site's is that within a sphere whose radius is about 0.4 of its atom's shortest bond.", "A label such as Mn1 counts that element's sites, in the structure's order.", "The electrons with a U may settle in several states, and this is the lowest that a search found in this cell. The moment on Ce is the spin alone, without the orbital moment, which opposes the spin and is usually larger.", "In our tests on oxides, the gap in r²SCAN with a U missed measured ones by 0.5 eV on average, and was about as often too wide as too narrow."], "caution": "Some of these results are doubtful; see the notes after them.", "structure": {"cell": {"a": 5.251, "c": 14.271}, "sites": [["Ce", "3a", 0, 0, 0], ["Mn", "3a", 0, 0, 0.2218], ["Mn", "3a", 0, 0, 0.7389], ["Ga", "3a", 0, 0, 0.5298], ["O", "9b", 0.0035, 0.3095, 0.1404], ["O", "9b", 0.0918, 0.748, 0.2945]], "relaxed_in": "r²SCAN+U (U = 1 eV on Ce and 1.7 eV on Mn)", "starting_structure": "a calculated one from the Alexandria database"}, "values": {"magnetic_order": "ferromagnetic", "kind_of_order_is_decided_in_this_method": true, "net_moment_μB_per_formula_unit": 9.0, "magnetisation_T": 0.92, "site_moments_μB": {"Ce": 0.81, "Mn1": 3.07, "Mn2": 4.02}, "list_of_orders": [{"order": "parallel spins", "energy_meV_per_magnetic_atom": 0}, {"order": "spins opposed in all of the Mn1–Mn2 pairs at 3.71 Å, none at 4.01 Å and all of the Ce–Mn1 pairs at 3.17 Å", "energy_meV_per_magnetic_atom": 10.0}, {"order": "Ce opposed to Mn (spins opposed in none of the Mn1–Mn2 pairs at 3.71 Å, none at 4.01 Å and all of the Ce–Mn1 pairs at 3.17 Å)", "energy_meV_per_magnetic_atom": 12.7}, {"order": "spins opposed in none of the Mn1–Mn2 pairs at 3.71 Å, all at 4.01 Å and all of the Ce–Mn1 pairs at 3.17 Å", "energy_meV_per_magnetic_atom": 53}]}, "ground_state": {"method": "r²SCAN+U", "program": "dft", "energy_above_hull_meV_per_atom": 153}, "notes_on_the_results": {"notes": ["By their coarse meshes of k-points, the list's energies can be several meV off.", "The pairs of Mn spins that O bridges at over 140° are Mn–O–Mn at 4.01 Å (153°).", "This is the lowest state found from 16 collinear starts. The list's distances and energies, per Ce or Mn atom, are from rougher runs with fewer k-points, on the structure relaxed from parallel spins. With the two compared states relaxed and with the full k-points, the best other state lies 6.3 meV per Ce or Mn atom higher. The list leaves out further states, from +26 up.", "The Mn ions lie on a symmetry axis and, by a rough count from the net moment, may have their d level partly filled, and no run started from a Jahn–Teller distortion that alternates from ion to ion. So r²SCAN+U could have missed a gap that needs such a distortion, or an order of the orbitals or charges."]}}